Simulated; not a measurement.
{"film": "amorphous In–Ga–Zn oxide (In:Ga:Zn = 3:1:1)", "defect": "one H in an oxygen vacancy", "method": "Plane-wave PAW DFT in VASP 6.6.1, with the potentials In_d, Ga_d_GW, Zn, O and H, at 450 eV, in a periodic amorphous cell of about 72 metal atoms, made self-consistent at the one k-point (¼, ¼, ¼). Each run begins with a rough one in PBEsol, which in a charged cell gives a BRMIX warning, as it starts from neutral atoms. Every run is a single point at a structure that r²SCAN relaxed in our DFT code, in a cell that a learned potential had quenched. A defect's structure is a minimum from a search about one site. It needn't be the lowest there, nor its charge the stable one. The cell has one defect for about 100 O, and a uniform background cancels any charge. Its O are matched to the perfect film's by the least movement, which also names any vacant site, and a distance from the defect is from the nearest of that site and its H. r²SCAN and LAK are meta-GGAs, and HSE06 is a screened hybrid. A quadrupole coupling, as NMR sees it, is C_Q = eQV_zz/h, where V_zz is the largest principal value in size of the electric field gradient at the nucleus, with the atoms at rest and no spin. η is that tensor's asymmetry, from 0 to 1, and near 1 the sign of C_Q means little. Q is 2.85783 for ²H, −25.58 for ¹⁷O, 772 for ¹¹⁵In, 107 for ⁷¹Ga and 122 for ⁶⁷Zn, in mb (Pyykkö, Mol. Phys. 116, 1328, 2018), the last good to 8%. The cores are frozen, so their polarisation is left out. The atoms described are any H, any hydroxyl's O, the nearest metal to any H on metal and, where electrons are trapped, the nearby metal or pair of metals whose spheres gain most s electrons in r²SCAN. Beside an H, those must also match the metals that hold the electrons in our DFT code. If that leaves no O or no metal, the most changed one is added, which is that within 4 Å whose 1s level the defect moves most, up or down. In, Ga and Zn count as bonded to O within 2.65, 2.35 and 2.5 Å, and to H within 2.45, 2.2 and 2.25, and H to O within 1.3.", "film's_making": "The film is modelled by 8 cubic, periodic and stoichiometric cells of 168 atoms, with no surface and no hydrogen of their own. A learned potential cooled each from a melt, at 10 K/ps from 1,900 to 700 K, at no pressure. r²SCAN relaxed the cells to zero pressure, though a cube keeps a shear stress of about 1 GPa, and aged them: it put a vacancy (neutral, and +2) or a proton at each O, or a hydride beside each metal atom, relaxed, undid that and relaxed again, and kept any form that was over 0.04 eV lower with no O–O or metal–metal bond. A wider search can still find lower ones. A sputtered or ALD film isn't made so, and its structure may differ.", "known_errors": "Against PySCF's r²SCAN with all electrons in 11 small molecules, the gradients at In, Ga and Zn were on average 10 to 12% too small with the usual potentials, and 2 to 4% with semicore ones, which free the next s and p shells. With either they were about 4% too small at O, and 3% too large at H. In four cells of amorphous InGaZnO₄, semicore potentials raised In's by 10%, Ga's by 9% and Zn's by 4%. No value here is corrected for that. In five defects' cells with the usual potentials, a cutoff of 600 eV or four k-points moved an element's in r²SCAN by under 1% on average. No larger cell was tried, and no second code has repeated a film.", "lab_check": "Against seven measured couplings of Zn, Ga and O in crystalline oxides and hydroxides, r²SCAN's median miss was 20%, which misses our bar of 15%, LAK's 20% and HSE06's 18%. r²SCAN's were 20 to 26% too small at three Ga, 43% at the one Zn, and up to 17% too large at three O. With semicore potentials, which we tried afterwards, its median miss was 18%. We found none at In or H, or in a film.", "series": "Quadrupole couplings: single H atoms in oxygen vacancies in amorphous In–Ga–Zn oxide (In:Ga:Zn = 3:1:1)", "cell": {"name": "cell 5, site 107", "atoms_with_no_defect": "In42 Ga14 Zn14 O98", "side_Å": 13.07, "film's_density_g/cm³": 6.27}, "charge": "+1", "hydrogen_is": "H on metal", "metals_about_the_vacant_site_in_the_perfect_film": "In3Zn", "atoms_within_4_Å_of_the_defect_or_described_below,_by_their_numbers_in_this_cell,_xyz_in_Å": "the vacant site: 0.16 0.25 -0.13; H 167: 0.00 0.00 0.00; In 31: -0.82 0.27 1.72; In 24: -1.35 -0.96 -1.14; Zn 59: 0.30 2.68 -0.97; O 77: 0.70 -1.41 -2.13; O 95: -2.58 -0.37 0.55; In 5: 2.21 -1.41 -0.69; Zn 68: 2.40 1.37 1.31; O 93: -1.28 2.31 1.40; O 104: 1.09 0.74 2.65; O 127: 1.49 1.85 -2.24; O 88: 3.15 0.53 -0.27; O 74: -1.29 0.52 -2.77; O 137: -0.83 -2.93 -0.49; O 126: 1.34 3.05 0.63; O 96: 2.19 -1.85 1.41; O 92: -0.44 -1.90 2.57; In 19: 0.71 0.20 -3.59; Zn 57: -0.16 -3.38 1.30; O 110: -1.30 3.41 -1.74", "nuclei": [{"nucleus": "²H of atom 167", "is": "an H on metal", "neighbours_(and_how_many_O_each_metal_has)": "In at 1.92 Å (5 O), In at 2.01 Å (5 O); nearest O at 2.64 and 2.66 Å", "C_Q_MHz": {"r²SCAN": 0.029, "LAK": 0.031, "HSE06": 0.03}, "η": {"r²SCAN": 0.91, "LAK": 0.91, "HSE06": 0.9}}, {"nucleus": "¹⁷O of atom 126", "is": "the most changed O within 4 Å", "neighbours_(and_how_many_O_each_metal_has)": "Zn at 1.94 Å (3 O), Zn at 2.10 Å (4 O), In at 2.11 Å (5 O), In at 2.12 Å (5 O)", "from_the_defect_Å": 3.13, "in_the_perfect_film": "Zn at 2.02 Å (4 O), Zn at 2.07 Å (4 O), In at 2.10 Å (5 O), In at 2.10 Å (5 O)", "moved_from_there_Å": 0.06, "in_the_perfect_film_in_r²SCAN": {"C_Q_MHz": 2.21, "η": 0.85}, "C_Q_MHz": {"r²SCAN": -2.31, "LAK": -2.28, "HSE06": -2.32}, "η": {"r²SCAN": 0.6, "LAK": 0.55, "HSE06": 0.69}}, {"nucleus": "¹¹⁵In of atom 31", "is": "the nearest metal to an H on metal", "neighbours": "O at 2.12, 2.17, 2.17, 2.21 and 2.36 Å; H at 1.92 Å; nearest metal In at 3.14 Å", "from_the_defect_Å": 1.92, "in_the_perfect_film": "O at 2.12, 2.12, 2.18, 2.20, 2.23 and 2.34 Å; nearest metal In at 3.14 Å", "moved_from_there_Å": 0.04, "in_the_perfect_film_in_r²SCAN": {"C_Q_MHz": -110, "η": 0.2}, "C_Q_MHz": {"r²SCAN": -75, "LAK": -76, "HSE06": -79}, "η": {"r²SCAN": 0.54, "LAK": 0.54, "HSE06": 0.52}}], "other_atoms_within_4_Å": {"columns": "the atom (and its neighbours), its distance from the defect in Å, C_Q in MHz in the perfect film in r²SCAN, the same here in r²SCAN, LAK and HSE06, and η here in r²SCAN", "rows": ["In 24 (5 O and 1 H, was 6 O) 2.01 157 -112 -112 -119 0.53", "Zn 59 (3 O, was 4 O) 2.57 9.2 46.8 47.9 47.3 0.17", "O 77 (In4) 2.64 3.30 2.93 2.75 3.07 0.90", "O 95 (In3Zn) 2.66 1.59 -1.12 -1.02 -1.28 0.68", "In 5 (5 O) 2.70 -197 -280 -277 -296 0.25", "Zn 68 (4 O) 2.89 -17.3 20.4 20.9 20.9 0.94", "O 93 (In2Ga) 2.94 -3.56 -3.65 -3.44 -3.83 0.92", "O 104 (In2Zn) 2.96 -4.14 4.46 4.16 4.67 0.81", "O 127 (In2Zn2) 2.97 2.84 3.24 3.14 3.34 0.70", "O 88 (In3Zn) 3.01 2.79 2.86 2.78 2.89 0.29", "O 74 (In3Ga) 3.02 -1.17 -1.09 1.04 -1.19 0.93", "O 137 (In3Zn) 3.09 -1.41 1.47 1.44 1.46 0.81", "O 96 (In2Ga) 3.19 4.88 5.39 5.07 5.67 0.34", "O 92 (In2GaZn) 3.22 -2.08 -2.08 -1.98 -2.16 0.77", "In 19 (6 O) 3.50 -121 -121 -119 -129 0.61", "Zn 57 (4 O) 3.62 15.2 14.6 15.0 15.0 0.56", "O 110 (In2Zn) 3.83 6.16 6.05 5.59 6.30 0.11"]}, "run_times": ["r²SCAN ground state, with core levels and field gradients, in VASP, 2 runs (168 atoms): 547 to 1,169 s each on 16 vCPUs (AMD EPYC, Intel Xeon).", "LAK ground state, with core levels and field gradients, in VASP (168 atoms): 1,253 s on 16 vCPUs (AMD EPYC).", "HSE06 ground state, with core levels and field gradients, in VASP (168 atoms): 1,804 s on 16 vCPUs (Intel Xeon)."]}